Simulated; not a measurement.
{"formula": "K2Na3SiP3", "space_group": "Pnma", "property": "surface energy and band edges", "of": {"face": "(1 0 0)", "termination": "K, with Na at 1.00 Å beneath it as cut"}, "method": {"name": "r²SCAN+rVV10 on a slab", "program": "dft"}, "notes": ["The cut isn't flat, but goes round some atoms.", "The cut breaks 6.5 K–P (3.36 Å) and 6.5 Na–P (2.90 to 2.92 Å) bonds per nm², besides 3.2 K–P (3.83 Å) contacts, for the two new faces together.", "The slab is bare and stoichiometric. A learned potential (PET-OMat) chose its cut and starting positions, from which r²SCAN+rVV10 relaxed it."], "caution": "Some of these results are doubtful; see the notes after them.", "structure": {"cell": {"a": 14.48, "b": 4.707, "c": 13.172}, "sites": [["K", "4c", 0.0104, 0.25, 0.1401], ["K", "4c", 0.3038, 0.25, 0.5582], ["Na", "4c", 0.059, 0.25, 0.4291], ["Na", "4c", 0.0868, 0.25, 0.6795], ["Na", "4c", 0.2568, 0.25, 0.2664], ["Si", "4c", 0.2967, 0.25, 0.9143], ["P", "4c", 0.1477, 0.25, 0.8918], ["P", "4c", 0.3573, 0.25, 0.0664], ["P", "4c", 0.3889, 0.25, 0.7847]], "relaxed_in": "r²SCAN+rVV10", "starting_structure": "a measured one from the Crystallography Open Database", "slab": {"atoms": 36, "thickness_A": 14.5, "surface_cell": {"a": 4.71, "b": 13.17, "gamma": 90.0}}}, "values": {"surface_energy_J_per_m2": null, "ionisation_energy_eV": null, "electron_affinity_eV": null}, "ground_state": {"method": "r²SCAN+rVV10", "program": "dft", "energy_above_hull_meV_per_atom": 0, "magnetic_order": "none"}, "notes_on_the_results": {"notes": ["More than 3.5 Å below the face, neighbouring atoms move 0.7 Å against each other as the slab relaxes, so it may no longer be a piece of this crystal. So its figures are unreliable, and none is given as a value.", "The remaining notes are on the crystal's structure and ground state.", "At its size, the gap in r²SCAN+rVV10 is typically 20 to 40% too narrow, by our tests, and can be under half the real one."], "on_the_method": {"known_error": "None applies, since it gives no value."}}, "run_times": {"this_property": ["The learned potential PET-OMat, first guess at the structure, which DFT may not use (36 atoms): 12 s on 4 vCPUs (AMD EPYC).", "The learned potential PET-OMat, screening and relaxations of candidate slabs, 4 runs: from 2.8 min (at most 128 atoms, 1 face) to 8.1 min (at most 128 atoms, 12 faces) on 16 vCPUs (AMD EPYC), summing to 21 min.", "r²SCAN+rVV10 relaxation in a fixed cell, 7 runs (cell with vacuum): from 26 s (36 atoms, 8 k-points, 5 steps) to 2.2 min (108 atoms, 10 k-points, 5 steps) on 16 vCPUs (Intel Xeon), summing to 8.7 min.", "r²SCAN+rVV10 single point, 12 runs: from 15 s (36 atoms, 10 k-points, cell with vacuum) to 96 s (108 atoms, 12 k-points, cell with vacuum) on 16 vCPUs (Intel Xeon), summing to 7.7 min.", "r²SCAN+rVV10 single point (36 atoms, 3 k-points, cell with vacuum): 22 s on 4 vCPUs (Intel Xeon).", "r²SCAN+rVV10 single point with band energies, 5 runs: from 10 s (36 atoms, 12 k-points, bands at 1 k-point) to 3.6 min (108 atoms, 12 k-points, bands at 13 k-points, cell with vacuum) on 16 vCPUs, summing to 8.2 min.", "HSE06 single point with band energies (36 atoms, 6 k-points, bands at 2 k-points): 35 s on 32 vCPUs (Intel Xeon).", "HSE06 single point, 3 runs (cell with vacuum): from 26 s (36 atoms, 3 k-points) to 5.6 min (72 atoms, 4 k-points) on 16 vCPUs (Intel Xeon), summing to 11 min.", "Together these used 15 vCPU-hours.", "These runs were for 4 cuts of its faces together."]}}